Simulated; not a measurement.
{"formula": "Fe12CoGe3", "space_group": "Pm-3m", "property": "magnetic moments under pressure", "method": {"name": "r²SCAN, from cells of slightly less and more volume with the shape and atoms relaxed, at 0 K", "program": "dft", "known_error": "In our tests of r²SCAN on three strongly magnetic metals, the net moment's fall with pressure was within 12% of the measured one in two of them, but three times too small in YFe₂, and in 29 crystals whose d ln m/d ln V was 1 or more, another meta-GGA found no magnetic order in half, and typically differed by a factor of two in the rest."}, "notes": ["The remaining notes are on the crystal's structure and ground state.", "r²SCAN puts the magnetic metals Cr, Fe and Co too low in energy beside many of their compounds, so one that has been made can seem unstable, most of all where that element is among its competing phases.", "r²SCAN can give a metal moments that are too large, or that the real one lacks, and can choose the wrong order."], "caution": "Some of these results are doubtful; see the notes after them.", "structure": {"cell": {"a": 5.769}, "sites": [["Fe", "1a", 0, 0, 0], ["Fe", "3d", 0.5, 0, 0], ["Fe", "8g", 0.2476, 0.2476, 0.2476], ["Co", "1b", 0.5, 0.5, 0.5], ["Ge", "3c", 0, 0.5, 0.5]], "relaxed_in": "r²SCAN", "starting_structure": "a calculated one, made by putting other elements into a structure from the Materials Project or the Crystallography Open Database and relaxing it with the learned potential PET-OMat"}, "values": {"log_moment_slope_with_log_volume": 0.65, "hydrostatic_bulk_modulus_GPa": 163}, "ground_state": {"method": "r²SCAN", "program": "dft", "energy_above_hull_meV_per_atom": 64, "magnetic_order": "ferromagnetic"}, "notes_on_the_results": {"notes": ["With 2% less and more volume (steps of 0.02 in ln V), and the shape and atoms relaxed, in the same magnetic order, the pressure changes by +3.52 and −3.00 GPa, which is a bulk modulus of 163 GPa.", "The integral of the spin density's size, which is 2.27 μB per atom, changes by −1.21% when squeezed and by +1.40% when stretched, so d ln m/d ln V is 0.65. The net moment changes by −0.359 and +0.471 μB per formula unit.", "Its elastic constants didn't settle whether the structure is mechanically stable, and these results are for it with its symmetry kept."]}, "run_times": {"this_property": ["r²SCAN relaxation in a fixed cell, 3 runs (16 atoms, 500 k-points, spin-polarised, 3 steps): 21 to 29 s each on 16 vCPUs (AMD EPYC), summing to 77 s."]}}